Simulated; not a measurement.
{"formula": "Ba3CaSb2O9", "space_group": "C2/c", "property": "surface energy and band edges", "of": {"face": "(0 1 0)", "termination": "Ba2O2 (out of Ba2Sb2O2), with 2 O at 0.96 Å, 2 Sb (out of Ba2Sb2O2) at 1.71 Å and 4 O at 2.51 Å beneath it as cut"}, "method": {"name": "r²SCAN on a slab, with HSE06 for the band edges that are marked so", "program": "dft", "known_error": "In our tests on ten faces, ionisation energies were on average 0.4 eV off in HSE06 and 0.8 in r²SCAN, and up to 1.1 and 1.7 too low (MgO), and seven faces' affinities 0.3 and 0.4 eV off on average, and up to 0.9 and 1.2; the surface energy is untested."}, "notes": ["The band edges are the crystal's own, and leave out the face's states in the gap.", "The cut isn't flat, but goes round some atoms.", "The cut breaks 31.2 Ba–O (2.83 to 3.20 Å) and 4.5 Ca–O (2.27 Å) bonds per nm², besides 4.5 Ba–O (3.43 Å) contacts, for the two new faces together.", "The slab is bare and stoichiometric. A learned potential (PET-OMat) chose its cut and starting positions, from which r²SCAN relaxed it, with its middle held. A reconstruction may have been missed.", "The values leave out spin–orbit coupling.", "The remaining notes are on the crystal's structure and ground state.", "The gap in r²SCAN is typically 20 to 30% too narrow, by our tests."], "caution": "Some of these results are doubtful; see the notes after them.", "values": {"surface_energy_J_per_m2": 1.16, "ionisation_energy_eV": 4.88, "electron_affinity_eV": 0.64, "ionisation_energy_hse06_eV": 5.64, "electron_affinity_hse06_eV": 0.39, "gap_at_face_eV": 3.19, "filled_surface_states_above_valence_top_eV": 0.58, "empty_surface_states_below_conduction_bottom_eV": 0.48, "tensile_surface_stress_averaged_over_directions_N_per_m": 0.9, "outer_atoms_move_out_from_slab_middle_A": {"O": 0.03, "Ba": -0.24}}, "structure": {"cell": {"a": 6.023, "b": 10.402, "c": 14.898, "beta": 92.04}, "sites": [["Ba", "4e", 0, 0.0066, 0.25], ["Ba", "8f", 0.0094, 0.3331, 0.5917], ["Ca", "4a", 0, 0, 0], ["Sb", "8f", 0.0201, 0.3339, 0.1544], ["O", "4e", 0, 0.4803, 0.25], ["O", "8f", 0.0448, 0.1729, 0.0914], ["O", "8f", 0.1939, 0.4111, 0.4285], ["O", "8f", 0.2165, 0.2624, 0.2632], ["O", "8f", 0.2217, 0.0888, 0.8964]], "relaxed_in": "r²SCAN", "starting_structure": "a measured one from the Crystallography Open Database", "slab": {"atoms": 90, "thickness_A": 15.6, "surface_cell": {"a": 6.02, "b": 14.9, "gamma": 92.0}}}, "ground_state": {"method": "r²SCAN", "program": "dft", "energy_above_hull_meV_per_atom": 0, "magnetic_order": "none"}, "notes_on_the_results": {"notes": ["The lowest of the face's empty states lies only 1.11 eV under the vacuum level, and so may reach well outside the face."]}, "run_times": {"this_property": ["The learned potential PET-OMat, first guess at the structure, which DFT may not use (30 atoms): 9 s on 4 vCPUs (Intel Xeon).", "The learned potential PET-OMat, screening and relaxations of candidate slabs, 3 runs (at most 128 atoms): from 2.5 min (1 face) to 10 min (14 faces) on 16 vCPUs (Intel Xeon), summing to 16 min.", "r²SCAN relaxation in a fixed cell, 10 runs (cell with vacuum): from 22 s (60 atoms, 6 k-points, 7 steps) to 4.1 min (180 atoms, 4 k-points, 8 steps) on 16 vCPUs, summing to 19 min.", "r²SCAN single point, 17 runs: from 8 s (30 atoms, 40 k-points) to 3.3 min (180 atoms, 4 k-points, cell with vacuum) on 16 vCPUs, summing to 17 min.", "r²SCAN single point, 2 runs: 29 s (30 atoms, 32 k-points) and 51 s (60 atoms, 2 k-points, cell with vacuum) on 4 vCPUs (Intel Xeon).", "r²SCAN single point with band energies, 5 runs (cell with vacuum): from 1.8 min (90 atoms, 8 k-points, bands at 17 k-points) to 8.4 min (180 atoms, 4 k-points, bands at 12 k-points) on 16 vCPUs, summing to 21 min.", "r²SCAN single point with band energies, 2 runs (30 atoms, bands at 1 k-point): 13 s (12 k-points) and 28 s (24 k-points) on 4 vCPUs (Intel Xeon).", "HSE06 single point with band energies (30 atoms, 12 k-points, bands at 2 k-points): 34 s on 16 vCPUs (AMD EPYC).", "HSE06 single point, 5 runs (cell with vacuum): from 47 s (60 atoms, 2 k-points) to 6.6 min (120 atoms, 2 k-points) on 16 vCPUs, summing to 14 min.", "Together these used 24 vCPU-hours.", "These runs were for 5 cuts of its faces together."]}}